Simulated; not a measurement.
{"formula": "YMg9Au3", "space_group": "C2/m", "property": "optical response and colour of a metal", "method": {"name": "r²SCAN", "program": "dft", "known_error": "In our tests on 21 metals, its reflectance near 633 nm missed the measured one by 4 percentage points in the median, but by 19 to 28 in copper, TiN and AuAl₂, and in an earlier test by 38 in VN."}, "notes": ["The spectrum is that of independent particles, without local fields or spin–orbit coupling. The free electrons' damping isn't calculated, but taken as 0.1 eV. The transitions between bands are smeared by 0.1 eV, and their lifetimes, which would smooth peaks and dips, are left out.", "A reflectance is a flat surface's at normal incidence, and the colour is that of its mirror reflection in daylight. They and ε are means over polarisations. The film is free-standing and has that mean ε, and the sunlight is AM1.5G. The sphere is far smaller than the wavelength, and a value for a range is a mean over photon energy.", "r²SCAN puts the filled d bands of Au too high, so any transitions from them begin too low, in a true metal by some tenths of an eV.", "The lowest plasmon is taken as the first energy at which ε₁ rises through zero with an ε₂ under 2, or under 5 if that zero is sharp. The strongest peak of energy loss can lie far higher. Over 8 eV ε₁ often grazes zero, so the plasmon can be many eV wide, and another zero could have counted. Its energy hasn't been tested against measurement."], "values": {"unscreened_plasma_energy_of_free_electrons_eV": 4.66, "least_unscreened_plasma_energy_over_polarisations_eV": 4.48, "polarisation_of_plasmon_and_onset": "none, as they are those of the mean ε", "lowest_plasmon_eV": 10.66, "interband_onset_eV": null, "reflectance_percent": {"450 nm": 67, "550 nm": 67, "633 nm": 66, "650 nm": 66}, "permittivity_at_633_nm": {"ε1": -11, "ε2": 19}, "interband_ε2": {"0.5 eV": 124, "0.75 eV": 62, "1 eV": 36, "1.25 eV": 23, "1.5 eV": 20, "2 eV": 18, "3 eV": 8.8, "5 eV": 3.1}, "plasmonic_quality_−ε1/ε2_at_633_nm": 0.6, "colour_CIELAB": {"L*": 86, "a*": 0, "b*": 0, "C*": 0}, "sunlight_absorbed_by_an_opaque_piece_percent": 27, "daylight_through_a_10_nm_film_percent": 24, "width_of_hyperbolic_range_eV": 0.0, "absorption_of_a_small_sphere_in_water_um2_per_um3": {"400 to 700 nm": 16, "700 to 1350 nm": 4.2}, "mean_interband_ε2_from_800_to_2500_nm": 46}, "structure": {"cell": {"a": 5.606, "b": 13.776, "c": 7.445, "beta": 111.63}, "sites": [["Y", "2a", 0, 0, 0], ["Mg", "2c", 0, 0, 0.5], ["Mg", "8j", 0.0978, 0.3916, 0.2091], ["Mg", "8j", 0.1755, 0.1756, 0.3363], ["Au", "2d", 0, 0.5, 0.5], ["Au", "4e", 0.25, 0.25, 0]], "relaxed_in": "r²SCAN", "starting_structure": "a guess, made by putting other elements into a known structure and scaling its cell"}, "ground_state": {"method": "r²SCAN", "program": "dft", "energy_above_hull_meV_per_atom": 85, "magnetic_order": "none"}, "notes_on_the_results": {"notes": ["The free electrons' plasma energy is 4.66 eV (4.9 at 11° from a, 4.5 along b and 4.5 at 10° from c). With the transitions between bands, the lowest plasmon lies at 10.66 eV, where the mean ε₁ rises through zero and ε₂, with the free electrons' part, is 0.80.", "The mean ε₂ of the transitions between bands is already over 1 at 0.3 eV, the lowest energy that is looked at, so no onset is given. A clear window, in which it stays under 1 just above the plasmon, is looked for only where the plasmon lies under 5 eV.", "At 633 nm, by axis, ε is −16 + 18i at 18° from a, −9.7 + 17i along b and −7.5 + 21i at 39° from c. Depending on the polarisation, the reflectance runs from 62 to 73%, a contrast of 11 points.", "The absorption of a small sphere of it in water has no strong, clear peak between 0.5 and 5 eV, but rises to 172 μm² per μm³ by 5 eV. The sphere's plasmon needs ε₁ near −3.5 and a small ε₂."]}, "run_times": {"this_property": ["r²SCAN single point with independent-particle optics (13 atoms, 240 k-points, 163 bands, k·p interpolation between the k-points): 56 s on 16 vCPUs (AMD EPYC)."]}}